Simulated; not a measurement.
{"formula": "C30H28Co2N6O10", "space_group": "P-1", "property": "band gap and magnetic moments under pressure", "method": {"name": "r²SCAN+rVV10, from cells of slightly less and more volume with the shape and atoms relaxed, at 0 K", "program": "dft", "known_error": "In our tests of r²SCAN on nine mostly stiff crystals without moments, the gap's dE/d ln V was on average 1.0 eV from the measured one and its dE/dP 7 meV per GPa, though a soft crystal's error per GPa can be many times that, and those tests say nothing of a magnet's slopes."}, "notes": ["Its molecules, chains or layers are only weakly bound to one another, so the modulus, and any slope per GPa, is rough.", "The remaining notes are on the crystal's structure and ground state.", "Without a U, the gap in r²SCAN+rVV10 of a compound with moments on an open d shell can be several times too narrow.", "r²SCAN+rVV10 can choose the wrong magnetic order, or give one to a crystal that really has none."], "caution": "Some of these results are doubtful; see the notes after them.", "structure": {"cell": {"a": 6.49, "b": 10.105, "c": 12.09, "alpha": 108.7, "beta": 102.52, "gamma": 100.74}, "sites": [["N", "2i", 0.1379, 0.4656, 0.3458], ["N", "2i", 0.1712, 0.745, 0.0346], ["N", "2i", 0.3257, 0.6424, 0.5219], ["H", "2i", -0.0223, 0.168, 0.7819], ["H", "2i", 0.0794, 0.6762, 0.0634], ["H", "2i", 0.0969, 0.295, 0.4139], ["H", "2i", 0.1292, 0.8406, 0.0572], ["H", "2i", 0.2453, 0.6835, 0.3565], ["H", "2i", 0.2008, 0.9746, 0.5946], ["H", "2i", 0.2314, 0.2049, 0.1317], ["H", "2i", 0.2431, 0.1517, 0.4951], ["H", "2i", 0.3355, 0.5184, 0.6365], ["H", "2i", 0.3547, 0.8155, 0.6806], ["H", "2i", 0.3982, 0.3537, 0.147], ["H", "2i", 0.3628, 0.5559, 0.0957], ["H", "2i", 0.3951, 0.2182, 0.3377], ["H", "2i", 0.482, 0.986, 0.0912], ["Co", "2i", 0.032, 0.6428, 0.8368], ["C", "2i", 0.0762, 0.9422, 0.8348], ["C", "2i", 0.1527, 0.1857, 0.8175], ["C", "2i", 0.1667, 0.4089, 0.4351], ["C", "2i", 0.2081, 0.4411, 0.8347], ["C", "2i", 0.2358, 0.607, 0.4011], ["C", "2i", 0.2317, 0.077, 0.8433], ["C", "2i", 0.2838, 0.5174, 0.5452], ["C", "2i", 0.2985, 0.3183, 0.8405], ["C", "2i", 0.3315, 0.9848, 0.5525], ["C", "2i", 0.3552, 0.0845, 0.4962], ["C", "2i", 0.3967, 0.7695, 0.09], ["C", "2i", 0.446, 0.7879, 0.6143], ["C", "2i", 0.4567, 0.0987, 0.888], ["C", "2i", 0.4762, 0.8992, 0.5571], ["C", "2i", 0.4759, 0.6598, 0.1153], ["O", "2i", 0.0169, 0.4361, 0.8465], ["O", "2i", 0.1108, 0.0524, 0.1547], ["O", "2i", 0.1502, 0.8318, 0.8209], ["O", "2i", 0.2441, 0.2976, 0.119], ["O", "2i", 0.3161, 0.5521, 0.8241]], "relaxed_in": "r²SCAN+rVV10", "starting_structure": "a measured one from the Crystallography Open Database"}, "values": {"gap_slope_with_pressure_meV_per_GPa": -9.8, "gap_slope_with_log_volume_eV": 0.22, "least_direct_gap_slope_with_log_volume_eV": 0.21, "log_moment_slope_with_log_volume": -0.03, "hydrostatic_bulk_modulus_GPa": 22.1}, "ground_state": {"method": "r²SCAN+rVV10", "program": "dft", "energy_above_hull_meV_per_atom": 167, "band_gap_eV": 1.86, "magnetic_order": "antiferromagnetic", "kind_of_order_is_decided_in_this_method": false}, "notes_on_the_results": {"notes": ["With 2% less and more volume (steps of 0.02 in ln V), and the shape and atoms relaxed, in the same magnetic order, the pressure changes by +0.48 and −0.40 GPa, which is a bulk modulus of 22.1 GPa. Each 1% of volume changes a by 0.36%, b by 0.12% and c by 0.57%, and the angles too.", "The r²SCAN+rVV10 gap changes by −5 meV when squeezed and by +4 meV when stretched, so dE/d ln V is 0.22 eV and dE/dP is −9.8 meV per GPa.", "The gap stays direct, so the least direct gap has nearly the same slope.", "The integral of the spin density's size, which is 0.08 μB per atom, changes by +0.07% when squeezed and by −0.06% when stretched, so d ln m/d ln V is −0.03.", "A slope of under 1 eV in the volume is within the method's error, so even its sign is unsure.", "The remaining notes are on the crystal's structure and ground state.", "The magnetic order is undecided, since the lowest states are too close to rank with confidence."]}, "run_times": {"this_property": ["r²SCAN+rVV10 relaxation in a fixed cell, 11 runs (76 atoms, 72 k-points, spin-polarised): from 5.4 min (1 step) to 27 min (10 steps) on 16 vCPUs, summing to 2.9 h.", "r²SCAN+rVV10 single point with band energies, 3 runs (76 atoms, 72 k-points, bands at 50 k-points, spin-polarised): 5.5 to 9.3 min each on 16 vCPUs, summing to 21 min.", "Together these used 52 vCPU-hours."]}}